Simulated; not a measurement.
{"material": "amorphous Ge₅₀Zn₄₀Al₁₀ oxide", "family": "optical oxide films and glasses", "design": {"base": "Ge", "second": "Al", "second_percent": 10, "third": "Zn", "third_percent": 40, "fourth": null, "fourth_percent": 0}, "nominal_atomic_percent": {"Al": 3.92, "Ge": 19.61, "O": 60.78, "Zn": 15.69}, "method": "One cell of this glass, which learned potentials quenched from the melt and DFT then relaxed. One cell's values scatter about the glass's. Springs kept the hot anions from pairing. So fast a quench leaves more disorder than a real glass has, and the composition may really crystallise or unmix. VASP then calculated the cells in r²SCAN+rVV10 at one k-point, without spin. A learned potential proposes how the ions follow a strain or a field, and directions in which it slides are pinned. That can leave one cell's modulus a fifth too high. The moduli are Voigt's averages, an upper bound. Neighbours are counted within 1.32 times the cation's usual distance to its three nearest anions, and their means are over the cations. The mean bond length averages each kind of bond's median. The formation energy is from the elements' crystals and molecules, with no correction. The electrons' responses are plain r²SCAN's. The spectrum is of independent electrons on a finer mesh, with the empty bands raised by HSE06's shift. Tauc's line is fitted where α is 30,000 to 200,000 per cm, and no gap is given where it ends well below the cells' lowest transitions. The index is at 633 nm, from ε∞ in a finite field, with that spectrum's dispersion.", "check_against_measurements": {"summary": "Against measurements on dense films and bulk glasses of oxides and oxynitrides, this method's mean error, and its root-mean-square error in a change, were: density 1% low and 5% (45 cases); Young's modulus 18% low and 21% (29 cases); index 1% high and 3% (34 cases); dielectric constant κ 3% low and 37% (76 cases); Tauc gap 13% low and 23% (31 cases, and 1 with no value). Over amorphous materials of all sorts, they were 1% high and 2% for 50 bond lengths, and 1% high and 13% for 53 coordination numbers. No formation energy or thermal conductivity was compared.", "properties": {"density": {"bar": "met", "least_change_taken_as_resolved": "12%"}, "Young's modulus": {"bar": "missed, with an error in a change of 21% (23% among films), against a bar of 11% and 64% for predicting no change", "least_change_taken_as_resolved": "26%"}, "refractive index": {"bar": "missed, with an error in a change of 4.1% among films, against a bar of 3.5% and 19% for predicting no change", "least_change_taken_as_resolved": "7%"}, "dielectric constant κ": {"bar": "missed, with an error in a change of 37% (45% among films), against a bar of 15% and 90% for predicting no change", "least_change_taken_as_resolved": "57%"}, "Tauc gap": {"bar": "missed, with an error in a change of 23%, against a bar of 9% and 39% for predicting no change", "least_change_taken_as_resolved": "26%"}, "mean bond length": {"bar": "missed, with an error in a change of 2.7% among films, against a bar of 2% and 22% for predicting no change", "least_change_taken_as_resolved": "4%"}, "mean coordination number": {"bar": "missed, with an error in a change of 13% (15% among films), against a bar of 10% and 69% for predicting no change", "least_change_taken_as_resolved": "17%"}}}, "atoms_in_the_cell": {"Al": 4, "Ge": 20, "O": 62, "Zn": 16}, "density_g_per_cm3": 4.619, "youngs_modulus_gpa": 92.163, "mean_coordination": 4.4, "mean_bond_length_angstrom": 1.868, "formation_energy_ev_per_atom": -1.853, "static_dielectric_constant": 9.74, "refractive_index": 1.811, "tauc_gap_ev": 3.553, "bulk_modulus_gpa": 86.159, "shear_modulus_gpa": 34.865, "electronic_dielectric_constant": 3.195, "hse06_gap_between_levels_at_gamma_ev": 3.477, "failures": [], "structure_from_the_learned_potential": {"cubic_cell_side_angstrom": 10.943, "positions_angstrom": {"Al": [[1.496, 0.549, 7.639], [9.591, 1.414, 6.985], [3.827, 1.353, 6.064], [5.647, 1.944, 0.579]], "Ge": [[9.234, 9.681, 5.22], [2.792, 9.472, 6.114], [3.504, 4.242, 0.795], [2.934, 4.422, 6.321], [8.409, 1.405, 1.057], [0.357, 10.864, 1.64], [2.668, 8.998, 2.678], [6.158, 8.149, 8.807], [9.181, 8.42, 10.054], [4.593, 7.142, 0.371], [3.843, 7.05, 4.797], [6.786, 2.211, 6.821], [9.926, 4.927, 2.77], [7.728, 2.746, 3.806], [9.598, 3.912, 10.493], [4.603, 0.479, 3.038], [8.826, 4.508, 6.166], [6.332, 9.139, 3.918], [7.372, 7.195, 1.42], [0.42, 5.057, 7.989]], "O": [[10.168, 3.976, 1.241], [10.842, 6.425, 2.894], [3.377, 4.519, 2.529], [5.916, 6.057, 1.103], [8.902, 7.977, 0.849], [1.47, 9.686, 7.306], [8.238, 4.862, 10.079], [7.073, 7.777, 3.085], [1.383, 6.529, 7.992], [9.605, 10.907, 1.138], [8.955, 4.056, 4.18], [4.111, 5.119, 7.436], [9.906, 9.484, 3.668], [9.1, 10.084, 9.54], [4.7, 8.701, 4.341], [6.235, 7.407, 7.229], [4.82, 1.961, 2.177], [5.188, 1.772, 7.309], [6.003, 10.361, 2.646], [1.477, 3.915, 7.145], [6.39, 3.833, 3.652], [9.351, 2.11, 10.562], [5.949, 9.879, 8.944], [6.276, 8.28, 0.319], [4.005, 10.538, 6.729], [7.956, 1.265, 7.783], [10.844, 1.018, 8.129], [9.874, 5.601, 7.171], [9.965, 0.302, 5.649], [4.645, 7.418, 9.48], [3.703, 3.118, 5.453], [3.339, 5.871, 0.124], [7.43, 1.772, 5.244], [8.562, 1.58, 2.832], [3.201, 10.665, 2.353], [7.031, 0.539, 0.24], [4.583, 0.695, 10.726], [9.624, 8.59, 6.558], [10.68, 7.806, 9.582], [7.431, 9.607, 5.188], [0.746, 1.116, 2.846], [2.228, 3.056, 0.526], [1.007, 9.197, 1.939], [4.938, 3.543, 0.009], [9.7, 3.068, 6.542], [3.834, 8.523, 1.188], [0.053, 4.222, 9.486], [7.859, 7.657, 9.117], [7.925, 5.959, 5.604], [1.067, 0.387, 0.112], [3.344, 7.809, 6.374], [0.487, 4.059, 3.408], [7.137, 3.958, 6.923], [5.217, 5.982, 4.783], [7.188, 2.803, 1.048], [2.004, 1.116, 6.044], [4.741, 0.929, 4.645], [2.582, 5.667, 5.125], [2.731, 1.02, 8.736], [8.23, 5.717, 2.235], [2.06, 9.656, 4.503], [2.783, 7.338, 3.334]], "Zn": [[1.737, 5.539, 3.327], [0.267, 8.217, 7.8], [3.276, 6.692, 8.214], [4.515, 3.473, 3.676], [8.251, 7.333, 6.979], [4.487, 0.242, 8.626], [10.447, 0.52, 9.93], [10.25, 8.125, 2.434], [5.455, 10.031, 0.551], [6.74, 4.487, 0.213], [7.481, 0.099, 9.289], [5.878, 5.546, 6.632], [2.694, 1.342, 10.62], [6.978, 5.739, 3.865], [0.834, 0.446, 4.643], [0.988, 2.895, 2.007]]}}, "structure_relaxed_by_dft": {"cubic_cell_side_angstrom": 10.897, "positions_angstrom": {"Al": [[1.49, 0.575, 7.592], [9.555, 1.441, 6.956], [3.822, 1.343, 6.053], [5.623, 1.943, 0.577]], "Ge": [[9.197, 9.65, 5.207], [2.788, 9.433, 6.09], [3.482, 4.238, 0.777], [2.91, 4.39, 6.32], [8.39, 1.358, 1.058], [0.382, 10.794, 1.613], [2.664, 8.953, 2.68], [6.15, 8.109, 8.76], [9.16, 8.389, 10.015], [4.561, 7.12, 0.37], [3.818, 7.005, 4.778], [6.751, 2.216, 6.779], [9.878, 4.881, 2.762], [7.676, 2.696, 3.757], [9.539, 3.881, 10.448], [4.57, 0.49, 3.024], [8.791, 4.512, 6.098], [6.308, 9.119, 3.912], [7.337, 7.173, 1.421], [0.4, 5.031, 7.96]], "O": [[10.115, 3.925, 1.241], [10.763, 6.395, 2.916], [3.344, 4.513, 2.512], [5.842, 6.047, 1.17], [8.867, 7.959, 0.854], [1.471, 9.665, 7.288], [8.169, 4.83, 10.044], [7.082, 7.764, 3.092], [1.373, 6.497, 7.955], [9.583, 10.816, 1.099], [8.901, 4.013, 4.142], [4.087, 5.078, 7.445], [9.873, 9.467, 3.651], [9.062, 10.04, 9.451], [4.665, 8.658, 4.295], [6.219, 7.372, 7.175], [4.776, 1.97, 2.159], [5.163, 1.781, 7.299], [5.98, 10.33, 2.624], [1.447, 3.871, 7.124], [6.348, 3.802, 3.633], [9.3, 2.078, 10.505], [5.935, 9.839, 8.899], [6.257, 8.237, 0.307], [4.023, 10.485, 6.699], [7.931, 1.306, 7.763], [10.806, 1.055, 8.091], [9.807, 5.601, 7.161], [9.922, 0.319, 5.637], [4.626, 7.398, 9.433], [3.691, 3.095, 5.445], [3.292, 5.866, 0.097], [7.399, 1.744, 5.216], [8.548, 1.507, 2.835], [3.161, 10.636, 2.349], [6.993, 0.53, 0.236], [4.559, 0.699, 10.672], [9.609, 8.552, 6.531], [10.678, 7.787, 9.577], [7.393, 9.589, 5.198], [0.733, 1.108, 2.815], [2.201, 3.06, 0.497], [1.008, 9.126, 1.918], [4.936, 3.546, 0.013], [9.68, 3.089, 6.509], [3.822, 8.515, 1.185], [0.052, 4.207, 9.466], [7.848, 7.599, 9.077], [7.944, 5.976, 5.511], [1.095, 0.36, 0.083], [3.337, 7.768, 6.361], [0.485, 4.02, 3.416], [7.104, 3.969, 6.844], [5.194, 5.938, 4.766], [7.172, 2.769, 1.099], [2.008, 1.091, 5.985], [4.739, 0.921, 4.635], [2.559, 5.633, 5.121], [2.739, 1.074, 8.657], [8.173, 5.659, 2.174], [2.042, 9.584, 4.477], [2.772, 7.277, 3.303]], "Zn": [[1.704, 5.525, 3.327], [0.279, 8.189, 7.769], [3.253, 6.659, 8.218], [4.472, 3.482, 3.673], [8.244, 7.282, 6.954], [4.473, 0.234, 8.603], [10.417, 0.501, 9.873], [10.196, 8.091, 2.426], [5.416, 9.984, 0.547], [6.739, 4.487, 0.345], [7.45, 0.124, 9.238], [5.832, 5.517, 6.622], [2.685, 1.37, 10.546], [6.933, 5.711, 3.833], [0.808, 0.433, 4.606], [0.997, 2.88, 1.999]]}}, "run_times": ["melt and quench on the learned potential PET-MAD-S 1.6, 6 runs (102 atoms): 2,289 to 3,006 s each on 16 vCPUs (AMD EPYC, Intel Xeon).", "r²SCAN+rVV10 relaxation in VASP, 6 runs (102 atoms): 550 to 2,460 s each on 16 vCPUs (AMD EPYC, Intel Xeon).", "r²SCAN response to a field in VASP, 4 runs (102 atoms): 1,514 to 2,865 s each on 16 vCPUs (AMD EPYC, Intel Xeon).", "r²SCAN+rVV10 force constants in VASP, 4 runs (102 atoms): 1,132 to 1,960 s each on 16 vCPUs (AMD EPYC).", "r²SCAN+rVV10 elastic constants in VASP, 6 runs (102 atoms): 1,678 to 2,892 s each on 16 vCPUs (AMD EPYC, Intel Xeon).", "HSE06 levels in VASP, 4 runs (102 atoms): 215 to 306 s each on 16 vCPUs (AMD EPYC, Intel Xeon).", "r²SCAN optical spectrum in VASP, 4 runs (102 atoms): 1,299 to 2,030 s each on 16 vCPUs (AMD EPYC, Intel Xeon)."]}